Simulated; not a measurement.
{"film": "amorphous In–Ga oxide (In:Ga = 1:2)", "defect": "an oxygen vacancy", "method": "Plane-wave PAW DFT in VASP 6.6.1, with the potentials In_d, Ga_d_GW, Zn, O and H, at 450 eV, in a periodic amorphous cell of about 72 metal atoms, made self-consistent at the one k-point (¼, ¼, ¼). Each run begins with a rough one in PBEsol, which in a charged cell gives a BRMIX warning, as it starts from neutral atoms. Every run is a single point at a structure that r²SCAN relaxed in our DFT code, in a cell that a learned potential had quenched. A defect's structure is a minimum from a search about one site. It needn't be the lowest there, nor its charge the stable one. The cell has one defect for about 100 O, and a uniform background cancels any charge. Its O are matched to the perfect film's by the least movement, which also names any vacant site, and a distance from the defect is from the nearest of that site and its H. r²SCAN and LAK are meta-GGAs, and HSE06 is a screened hybrid. A hyperfine coupling, as ESR or ENDOR sees it, is between the cell's one unpaired electron and a nucleus, with the atoms at rest, scalar relativity and no spin–orbit coupling. It has an isotropic (Fermi contact) part and a dipolar one, and its principal values include both. The core's polarisation is included for O, and left out for the metals. The nuclear g-factors are 5.586 for ¹H, −0.758 for ¹⁷O, 1.231 for ¹¹⁵In, 1.344 for ⁶⁹Ga and 0.350 for ⁶⁷Zn, from PySCF's table. An atom's spin is that within its own sphere, so the atoms' spins add up to less than one, and H's small sphere holds only about 37% of a neutral H atom's. The spread is the share of the atoms over which the spin lies, by the participation ratio of their spins' sizes. The pattern's standard deviation is that in field of all the ESR lines together, resolved splittings included, from the couplings of all the cell's In, Ga and H, taken as those isotopes, over all directions, at a g of 2 and in a much greater field. It isn't one line's width, and where one nucleus gives most of it, ESR may see separate lines. In, Ga and Zn count as bonded to O within 2.65, 2.35 and 2.5 Å, and to H within 2.45, 2.2 and 2.25, and H to O within 1.3.", "film's_making": "The film is modelled by 8 cubic, periodic and stoichiometric cells of 180 atoms, with no surface and no hydrogen of their own. A learned potential cooled each from a melt, at 10 K/ps from 1,900 to 700 K, at no pressure. r²SCAN relaxed the cells to zero pressure, though a cube keeps a shear stress of about 1 GPa, and aged them: it put a vacancy (neutral, and +2) or a proton at each O, or a hydride beside each metal atom, relaxed, undid that and relaxed again, and kept any form that was over 0.04 eV lower with no O–O or metal–metal bond. A wider search can still find lower ones. A sputtered or ALD film isn't made so, and its structure may differ.", "known_errors": "Such a form is almost never the stable one, and many sites have none. Of about 2,100, 99% lay over the mean of the two neighbouring charges in HSE06, and a neutral H atom by 1.7 to 3.2 eV. In eight small radicals in r²SCAN, each element's largest principal values were on average within 3% of those of PySCF with all electrons. In another, whose spin lies in a p orbital of O, r²SCAN's isotropic part there was 50% too large, and HSE06's 4%. At a Zn with spin in its d shell, the core's term that is left out can exceed the isotropic coupling. In six defects' cells in r²SCAN, four k-points moved the largest isotropic coupling by at most 3%, though in three the gap closed, so a larger cell, which wasn't tried, might not hold the electron so. LAK's and HSE06's values are at r²SCAN's structure, and would differ at their own. No second code has repeated a film.", "lab_check": "Against the largest principal values at ten nuclei, of interstitial Zn in ZnSe, H in CaF₂, muonium in MgO and the radicals ZnH, GaO and InO, HSE06's median miss was 5%, with eight within 30%, which passes our bars of 15% and three quarters. r²SCAN's was 5%, and LAK's 6%. But the only Ga and In among them, in GaO and InO, were 46 and 68% too small in HSE06, 30 and 44% in r²SCAN, and 10 and 12% in LAK. We found no measured coupling of a vacancy, or in a film.", "series": "Hyperfine couplings: oxygen vacancies in amorphous In–Ga oxide (In:Ga = 1:2)", "cell": {"name": "cell 2, site 131", "atoms_with_no_defect": "In24 Ga48 O108", "side_Å": 13.1, "film's_density_g/cm³": 5.82}, "charge": "+1", "metals_about_the_vacant_site_in_the_perfect_film": "In2Ga2", "atoms_within_4_Å_of_the_defect_or_described_below,_by_their_numbers_in_this_cell,_xyz_in_Å": "the vacant site: 0.00 0.00 0.00; Ga 37: 0.62 0.74 1.41; In 3: 1.57 -0.45 -1.18; In 14: -1.00 -2.18 0.25; Ga 40: -1.44 0.77 -1.90; O 80: 0.05 -0.08 -2.65; O 146: -2.51 0.81 -0.38; O 176: -1.90 -1.37 -1.42; O 155: 0.93 -2.57 -0.62; O 93: 0.61 2.54 1.09; O 101: -0.77 0.64 2.68; O 76: -0.29 2.30 -1.68; O 128: -0.23 -1.98 2.11; O 169: 2.07 0.15 2.33; O 78: 2.45 1.45 -1.69; Ga 64: -0.38 3.36 -0.17; O 77: 3.17 -1.19 0.05; O 106: -2.98 -1.86 0.98; Ga 38: -1.39 -1.01 3.22; Ga 71: -3.59 -0.84 -0.48; Ga 45: 2.52 -2.99 0.37; Ga 59: -3.23 2.28 0.43; In 16: 2.57 0.94 4.28; Ga 44: -0.25 0.17 -4.40", "electrons": "one more than O²⁻, OH⁻, H⁻ and H₂ need", "spin's_spread": {"r²SCAN": 0.05, "LAK": 0.049, "HSE06": 0.045}, "atom_with_the_most_spin_in_its_sphere": {"r²SCAN": "Ga 37", "LAK": "Ga 37", "HSE06": "Ga 37"}, "nuclei,_which_are_any_H_and_the_atoms_with_the_most_spin_or_contact_density": [{"nucleus": "⁶⁹Ga of atom 37", "neighbours": "O at 1.82, 1.82 and 1.88 Å; nearest metal In at 3.01 Å", "from_the_defect_Å": 1.71, "in_the_perfect_film": "O at 1.83, 1.83, 1.85 and 1.87 Å; nearest metal In at 3.00 Å", "moved_from_there_Å": 0.16, "spin_in_s,_p_and_d": {"r²SCAN": "0.058 0.093 0.011", "LAK": "0.059 0.094 0.011", "HSE06": "0.058 0.096 0.013"}, "isotropic_coupling_MHz": {"r²SCAN": 1074, "LAK": 1113, "HSE06": 1064}, "principal_values_MHz": {"r²SCAN": [1010, 1013, 1199], "LAK": [1045, 1046, 1247], "HSE06": [999, 1001, 1192]}}, {"nucleus": "¹¹⁵In of atom 3", "neighbours": "O at 2.10, 2.15, 2.15, 2.16 and 2.28 Å; nearest metal Ga at 3.01 Å", "from_the_defect_Å": 2.02, "in_the_perfect_film": "O at 2.09, 2.12, 2.14, 2.15, 2.18 and 2.28 Å; nearest metal Ga at 3.09 Å", "moved_from_there_Å": 0.13, "spin_in_s,_p_and_d": {"r²SCAN": "0.038 0.041 0.016", "LAK": "0.038 0.045 0.016", "HSE06": "0.045 0.044 0.016"}, "isotropic_coupling_MHz": {"r²SCAN": 1107, "LAK": 1013, "HSE06": 1196}, "principal_values_MHz": {"r²SCAN": [1053, 1058, 1212], "LAK": [955, 960, 1125], "HSE06": [1137, 1141, 1310]}}, {"nucleus": "¹⁷O of atom 93", "neighbours_(and_how_many_O_each_metal_has)": "Ga at 1.80 Å (4 O), Ga at 1.82 Å (3 O)", "from_the_defect_Å": 2.83, "in_the_perfect_film": "Ga at 1.82 Å (4 O), Ga at 1.85 Å (4 O)", "moved_from_there_Å": 0.21, "spin_in_s,_p_and_d": {"r²SCAN": "0.002 0.074 0.000", "LAK": "0.003 0.077 0.000", "HSE06": "0.003 0.070 0.000"}, "isotropic_coupling_MHz": {"r²SCAN": -19.7, "HSE06": -16.6}, "principal_values_MHz": {"r²SCAN": [-4.7, -5.1, -49.5], "LAK": [-8.4, -9.0, -52.0], "HSE06": [-2.2, -2.6, -45.0]}}, {"nucleus": "¹⁷O of atom 169", "neighbours_(and_how_many_O_each_metal_has)": "Ga at 1.82 Å (3 O), Ga at 1.90 Å (6 O), In at 2.16 Å (6 O)", "from_the_defect_Å": 3.12, "in_the_perfect_film": "Ga at 1.83 Å (4 O), Ga at 1.91 Å (6 O), In at 2.17 Å (6 O)", "moved_from_there_Å": 0.07, "spin_in_s,_p_and_d": {"r²SCAN": "0.003 0.044 0.000", "LAK": "0.003 0.047 0.000", "HSE06": "0.003 0.043 0.000"}, "isotropic_coupling_MHz": {"r²SCAN": -26.2, "LAK": -28.6, "HSE06": -25.2}, "principal_values_MHz": {"r²SCAN": [-16.8, -17.2, -44.6], "LAK": [-19.4, -19.7, -46.9], "HSE06": [-16.1, -16.5, -43.1]}}, {"nucleus": "⁶⁹Ga of atom 44", "neighbours": "O at 1.79, 1.84, 1.86 and 1.94 Å; nearest metal Ga at 2.83 Å", "from_the_defect_Å": 4.41, "in_the_perfect_film": "O at 1.80, 1.85, 1.86, 1.99 and 2.34 Å; nearest metal Ga at 2.74 Å", "moved_from_there_Å": 0.46, "spin_in_s,_p_and_d": {"r²SCAN": "0.003 0.003 0.000", "LAK": "0.003 0.003 0.000", "HSE06": "0.003 0.003 0.000"}, "isotropic_coupling_MHz": {"r²SCAN": 56.3, "LAK": 52.3, "HSE06": 52.6}, "principal_values_MHz": {"r²SCAN": [53.9, 54.0, 60.9], "LAK": [49.9, 50.0, 57.1], "HSE06": [50.3, 50.3, 57.2]}}, {"nucleus": "¹¹⁵In of atom 16", "neighbours": "O at 2.12, 2.16, 2.16, 2.17, 2.24 and 2.29 Å; nearest metal Ga at 3.16 Å", "from_the_defect_Å": 5.08, "in_the_perfect_film": "O at 2.12, 2.16, 2.17, 2.18, 2.23 and 2.29 Å; nearest metal Ga at 3.16 Å", "moved_from_there_Å": 0.01, "spin_in_s,_p_and_d": {"r²SCAN": "0.003 0.001 0.001", "LAK": "0.003 0.002 0.001", "HSE06": "0.003 0.001 0.001"}, "isotropic_coupling_MHz": {"r²SCAN": 82.2, "LAK": 72.2, "HSE06": 71.5}, "principal_values_MHz": {"r²SCAN": [79.7, 80.0, 86.9], "LAK": [69.5, 69.8, 77.2], "HSE06": [69.1, 69.3, 76.2]}}], "ESR_pattern's_standard_deviation_mT": {"whole": {"r²SCAN": 122.2, "LAK": 113.9, "HSE06": 130.5}, "without_the_nucleus_that_adds_most": {"r²SCAN": 44.4, "LAK": 45.8, "HSE06": 43.7}}, "run_times": ["r²SCAN single point with spin, and hyperfine couplings, in VASP (179 atoms): 1,509 s on 16 vCPUs (AMD EPYC).", "LAK single point with spin, and hyperfine couplings, in VASP (179 atoms): 1,758 s on 16 vCPUs (Intel Xeon).", "HSE06 single point with spin, and hyperfine couplings, in VASP (179 atoms): 4,014 s on 32 vCPUs (Intel Xeon)."]}